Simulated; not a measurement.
{"formula": "ErBi2O4Cl", "space_group": "P4/mmm", "property": "orbital make-up of the electronic states", "method": {"name": "r²SCAN, with Löwdin's projections of the states", "program": "our DFT code", "known_error": "In our tests on 61 crystals, our DFT code and VASP agreed within 0.05 eV on a centre and 1 point on a share nine times in ten, but another choice of orbitals often changes a share by 10 to 60% of itself, and typically moves a centre by 0.1 eV, or by 0.3 for an early metal's d and 0.7 for a metal's p."}, "notes": ["Our DFT code projects the states on free atoms' orbitals, made orthogonal by Löwdin's method, and our own script averages over energy, so counts and shares are approximate.", "A shell's centre is the mean energy of the middle 80% of its filled states, over all its element's atoms, and its marks are the means around their 10% and 90% points. Its count includes its share of the bonds, so a formally empty shell has one too.", "What a shell has below the lowest energy that is counted, as in the 2s bands of N, O and F, is left out, so its count can be short.", "Energies are from the valence-band top, and states are counted down to −12 eV, or −17 for Bi 6s. A shell may have gaps between its marks, so its centre is a mean and needn't be a level. Weight in a distant band can pull a mark far out, and the centre too.", "The shares of the highest filled and the lowest empty state are means over any states that are degenerate with them. Those within 0.3 eV can differ, since a flatter band nearby can outweigh that state.", "The rest of the states lies in shells that aren't named, such as most elements' outer s, or in no orbital, as between the atoms. Most metals' empty p shells aren't projected on, so their neighbours' counts and shares take in part of that weight.", "The d shell of Er is wide enough to take in part of the neighbours' states, so its weight in the filled states can be too high.", "These states are calculated without spin–orbit coupling, which would split Bi 6p.", "The remaining notes are on the crystal's structure and ground state.", "Er is calculated as trivalent, with its 4f electrons held in the core, so their moment and levels are left out. Its PAW file is pslibrary's, regenerated with an added f projector that was set by agreement with VASP.", "The gap in r²SCAN is typically 20 to 30% too narrow, by our tests.", "With spin–orbit coupling a gap in r²SCAN is usually too narrow, so it needn't be nearer the real one than the gap without.", "The ground state's values with spin–orbit coupling are our DFT code's without it, plus the changes that VASP finds in r²SCAN, since our DFT code can't add it with our PAW files that hold 4f electrons in the core."], "caution": "The crystal's structure or ground state is in some doubt; see the notes after the results.", "structure": {"cell": {"a": 3.84, "c": 8.956}, "sites": [["Er", "1a", 0, 0, 0], ["Bi", "2h", 0.5, 0.5, 0.2761], ["O", "4i", 0, 0.5, 0.1513], ["Cl", "1b", 0, 0, 0.5]], "relaxed_in": "r²SCAN", "starting_structure": "a measured one from the Crystallography Open Database"}, "values": {"filled_shells": {"Er 5d": {"electrons_per_atom": 1.1, "centre_eV": -2.99, "lower_mark_eV": -5.0, "upper_mark_eV": -1.1}, "Bi 6s": {"electrons_per_atom": 1.7, "centre_eV": -8.15, "lower_mark_eV": -9.9, "upper_mark_eV": -1.2}, "Bi 6p": {"electrons_per_atom": 1.4, "centre_eV": -3.42, "lower_mark_eV": -4.6, "upper_mark_eV": -1.1}, "O 2p": {"electrons_per_atom": 5.0, "centre_eV": -2.34, "lower_mark_eV": -4.9, "upper_mark_eV": -0.8}, "Cl 3p": {"electrons_per_atom": 5.6, "centre_eV": -2.04, "lower_mark_eV": -3.7, "upper_mark_eV": -1.2}}, "shares_within_0.3_eV_of_the_valence_band_top_percent": {"O 2p": 64, "Cl 3p": 13, "Bi 6s": 12, "Bi 6p": 8, "Er 5d": 1, "the rest": 2}, "shares_within_0.3_eV_of_the_conduction_band_bottom_percent": {"Bi 6p": 72, "Bi 6s": 5, "Er 5d": 3, "O 2p": 3, "Cl 3p": 1, "the rest": 16}, "shares_of_the_highest_filled_state_percent": {"O 2p": 50, "Cl 3p": 25, "Bi 6s": 13, "Bi 6p": 10, "Er 5d": 1, "the rest": 1}, "shares_of_the_lowest_empty_state_percent": {"Bi 6p": 75, "Bi 6s": 4, "Er 5d": 3, "the rest": 17}}, "ground_state": {"method": "r²SCAN", "program": "our DFT code", "energy_above_hull_meV_per_atom": 0, "magnetic_order_without_4f_moments": "none"}, "notes_on_the_results": {"notes": ["The remaining notes are on the crystal's structure and ground state.", "The ground state's band edges weren't searched for again with spin–orbit coupling, so its gap with that may be too wide."]}, "run_times": {"this_property": ["Our DFT code, r²SCAN single point with density of states (8 atoms, 147 k-points, 1,575-point k-mesh for the density of states): 5 s on 16 vCPUs (AMD EPYC)."]}}